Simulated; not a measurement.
{"title": "Co-reactant's ligand exchange, on hydroxylated bixbyite In₂O₃(111), with 3.4 bridging OH per nm²: first ZnCl₂ binds at O–H and loses Cl as HCl; and in this step H₂O replaces the grafted group's Cl with OH, releasing HCl", "sort": "co-reactant's ligand exchange", "process": "Steps of this sort occur in a co-reactant's half-cycle of atomic layer deposition. These molecules and this surface are one of many combinations that were calculated for comparison, and need not be a working process.", "equation": "O–ZnCl* + H₂O → O–Zn(OH)* + HCl", "notation": "A star marks what is bound to the surface. The atoms before a grafted atom count the surface's hydrogens that its ligands have taken, and it may be bonded to more.", "surface": "hydroxylated bixbyite In₂O₃(111), with 3.4 bridging OH per nm², carrying the product of O–H* + ZnCl₂ → O–ZnCl* + HCl. Its Zn atom is bonded to one O and one OH of the face's own", "molecules": ["ZnCl₂, zinc dichloride", "H₂O, water", "HCl, hydrogen chloride"], "series": [{"series": "on several surfaces: first ZnCl₂ binds at X–H and loses Cl as HCl; and in this step H₂O replaces the grafted group's Cl with OH, releasing HCl", "what_changes": "the surface", "here": "hydroxylated bixbyite In₂O₃(111), with 3.4 bridging OH per nm²"}, {"series": "on hydroxylated bixbyite In₂O₃(111), with 3.4 bridging OH per nm²: first ZnL₂ binds at O–H and loses L as HL; and in this step H₂O replaces the grafted group's L with OH, releasing HL", "what_changes": "the ligand L", "here": "Cl"}], "method": {"slab": "The slab was cut from the bulk crystal, with 3 trilayers, of which the lowest is held. Water was split on it, at places that were sought with the learned potential PET-MAD and ranked in r²SCAN+rVV10. Its back has the same ending, which is held too. The cell has r²SCAN+rVV10's own lattice constants. For this record DFT relaxed all but the 49 held atoms of the slab's 139 (In₄₈ZnH₁₁O₇₈Cl), in a periodic cell of 14.32 by 14.32 Å at 120° (1.78 nm²) that is 27.5 Å high.", "dft": "Plane-wave PAW DFT in our DFT code, with a cutoff of 540 eV (around which the plane waves fade out), the Γ point alone, Gaussian smearing of 0.01 eV and a dipole correction. Each gas is one molecule in a box, at the same cutoff. Structures were converged on r²SCAN+rVV10's own forces, to 0.03 eV/Å unless a doubt says otherwise, by our optimiser, in which a learned potential only chooses the next point. Each energy is then a single point with a search for lower electronic states, magnetic ones included. The values in HSE06-D3(BJ), rev-vdW-DF2, RPBE and ωB97M-V are such single points on r²SCAN+rVV10's structures, and not those methods' own minima or saddles. RPBE has no dispersion term, so can put a state that dispersion binds, as it does a large adsorbed molecule, far too high.", "search": "Paths were searched with the potential PET-MAD (PET-MAD-S 1.6, learned from r²SCAN without spin), with D3(BJ) added. From 4 choices of reacting atoms it relaxed 223 poses with the bonds half made, tried to climb from 38 of them to saddles, and drove the bonds from 20 other starts, and found 16 paths, repeats included. The choices were of these sorts: at the grafted Zn, with the molecule's hydrogen going straight to the Cl; at the grafted Zn, with the molecule's proton passed on by an OH bonded to three In; at the grafted Zn, with the molecule's proton passed on by an OH bonded to one In and one Zn. A second learned potential made 87 further searches for saddles and relaxed 200 poses of the adsorbed gas. 6 of the lowest paths were then tried in DFT. The record gives one that runs downhill from the gas if there is one, and otherwise the lowest, preferring those without side reactions. A lower path, or another reaction altogether, may exist. Any barrier between the gas and the path's start wasn't searched for in DFT.", "zero_point_terms": "They are harmonic, from the vibrations of 8 atoms at and around the reacting bonds, with all the others held. Each is for r²SCAN+rVV10's own states, and needn't suit a method whose value is between others.", "warnings": "The optimiser's points go through the program's interface for dynamics, which can warn of a trajectory's energy whenever the search jumps to an unrelated structure. A real change of electronic state at a given structure shows against its single point, and is then listed as a doubt."}, "known_errors": ["This sort of step missed our check against measurements. Against 4 measured apparent activation energies, of silanes with silica's OH and of water with Al–CH₃, with zero-point terms added, r²SCAN+rVV10 was off by 0.27 eV on average (31% of their mean size), and too low in 2. On the same structures the error was 0.26 eV (30%) in HSE06-D3(BJ), 0.28 eV (33%) in rev-vdW-DF2, 0.48 eV (56%) in RPBE. Of 5 differences over 0.3 eV between those cases, r²SCAN+rVV10 had the right sign in 3, and was off by 0.45 eV (55%) on average. One reference was measured in supercritical CO₂, and one is our slope through two measured rates. No barrier of a metal precursor, or on a nitride, was checked. As a rough test of energies, one molecule's ligand exchanges in r²SCAN+rVV10 released this share of a whole cycle's measured heat, which includes the film's condensation: 72% for Al₂O₃.", "In 97 random steps of this kind, searched with one potential, a second search with twice the tries found a path more than 0.1 eV lower, or one with no barrier, in 16, where barriers averaged 0.9 eV. Three slower ones hadn't ended, and neither search can find a mechanism that wasn't among its routes.", "On our structures, mostly of non-metals, VASP's single points repeated 133 of r²SCAN+rVV10's barriers to 0.008 eV on average (1% of their mean size), and 159 reaction energies to 0.012 eV (1%). A finer k-mesh moved such values by under 0.01 eV on average (under 1%), and by 0.17 eV at most.", "Energies are electronic ones, extrapolated to no smearing, with no zero-point, thermal or entropy terms and no spin–orbit coupling. They hold for this slab and coverage, and the slab's size wasn't varied for this case."], "doubts": ["Some of these results are doubtful; see the notes after them."], "reacting_bonds": {"site_and_mechanism": "at the grafted Zn, with the molecule's hydrogen going straight to the Cl", "bonds_to_form": ["H141–Cl139", "Zn138–O140"], "bonds_to_break": ["O140–H141"], "bonds_free_to_break_or_stay": ["Zn138–Cl139"]}, "outcome": "No saddle was found. The atoms were dragged into the product's bonding, and fell out of it when they were let go. So as far as it was followed, the step needs only the rise to the products apart. The rest of the way to the gas wasn't calculated.", "values": [{"quantity": "rise with no saddle", "definition": "The energy of the products apart less that of the adsorbed complex. r²SCAN+rVV10 found no saddle on the way. The other methods didn't test for one.", "eV": {"r²SCAN+rVV10": 2.57, "HSE06-D3(BJ)": 2.55, "rev-vdW-DF2": 2.29, "RPBE": 1.71, "ωB97M-V": 2.51}, "agreement": "The slab's 4 methods with dispersion span 0.28 eV, or 11% of r²SCAN+rVV10's value.", "zero_point_term_to_add_eV": {"r²SCAN+rVV10": -0.21}}, {"quantity": "adsorption energy", "definition": "The energy of the adsorbed complex less that of the reactants apart. It's negative where the gas binds, before it reacts. Only places near the reacting sites were searched.", "eV": {"r²SCAN+rVV10": -1.35, "HSE06-D3(BJ)": -1.25, "rev-vdW-DF2": -1.19, "RPBE": -0.69, "ωB97M-V": -1.27}, "agreement": "The slab's 4 methods with dispersion agree on the sign, and span 0.16 eV, or 12% of r²SCAN+rVV10's value. RPBE, without dispersion, has the same sign as r²SCAN+rVV10.", "zero_point_term_to_add_eV": {"r²SCAN+rVV10": 0.12}}, {"quantity": "reaction energy", "definition": "The energy of the products apart less that of the reactants apart. It's negative where the step releases energy. The surface after was relaxed from this path's end, and may not be in its lowest form.", "eV": {"r²SCAN+rVV10": 1.22, "HSE06-D3(BJ)": 1.3, "rev-vdW-DF2": 1.1, "RPBE": 1.01, "ωB97M-V": 1.24}, "agreement": "The slab's 4 methods with dispersion agree on the sign, and span 0.20 eV, or 16% of r²SCAN+rVV10's value. RPBE, without dispersion, has the same sign as r²SCAN+rVV10.", "zero_point_term_to_add_eV": {"r²SCAN+rVV10": -0.09}}, {"quantity": "reaction energy to the lowest product found", "definition": "The same equation's energy, to the lowest product of a separate search over sites and conformers, which a learned potential proposed and DFT relaxed. No path to that product was calculated. This case's series take this value. Its route or site, before it relaxed: at the grafted Zn, with the molecule's hydrogen going straight to the Cl. In it Zn138 is bonded to O140, O130 and O128; O140 is bonded to H142 and Zn138.", "eV": {"r²SCAN+rVV10": 1.06, "HSE06-D3(BJ)": 1.17, "rev-vdW-DF2": 0.96, "RPBE": 1.02, "ωB97M-V": 1.1}, "agreement": "The slab's 4 methods with dispersion agree on the sign, and span 0.21 eV, or 20% of r²SCAN+rVV10's value. RPBE, without dispersion, has the same sign as r²SCAN+rVV10."}], "states": {"about": "All of these are r²SCAN+rVV10's, unless a key names another method. An atom's number is its place in the cell, and a bonded neighbour is any atom within about 1.3 times the sum of the covalent radii, which at a saddle can be a mere contact. Energies count from the surface before the step, with any arriving gas far away. Stiff vibrations are the harmonic ones above 1300 cm⁻¹, of the atoms around the reacting bonds alone. A slab's gap and edges are those of the whole thin slab at its k-points, surface states and underside included, so they aren't the material's own. Where a molecule has no bound empty level, its LUMO is a state of its box. The dipole is the whole cell's, and is positive where its positive end is on top.", "in_order": [{"state": "the surface before the step", "is": "a minimum", "lengths_Å": {"Zn138–Cl139": 2.13}, "stiff_vibrations_per_cm": [3817], "bonded_neighbours_Å": {"Zn138": "O128 1.89, O130 1.91, Cl139 2.13", "Cl139": "Zn138 2.13"}, "bader_charges_e": {"Zn138": 1.22, "Cl139": -0.63}, "gap_eV": {"r²SCAN+rVV10": 1.71, "HSE06-D3(BJ)": 2.69}, "band_edges_from_the_vacuum_eV": {"r²SCAN+rVV10": {"highest_filled": -6.36, "lowest_empty": -4.65}, "HSE06-D3(BJ)": {"highest_filled": -7.04, "lowest_empty": -4.35}}, "dipole_e_Å": -0.64}, {"state": "the arriving gas", "is": "a molecule of H₂O", "lengths_Å": {"O140–H141": 0.96}, "stiff_vibrations_per_cm": [1642, 3811, 3913], "bonded_neighbours_Å": {"O140": "H141 0.96, H142 0.96", "H141": "O140 0.96"}, "bader_charges_e": {"O140": -1.13, "H141": 0.57}, "homo_lumo_gap_eV": {"r²SCAN+rVV10": 7.22, "HSE06-D3(BJ)": 7.97}}, {"state": "the adsorbed complex", "is": "a minimum off the path, the lowest that was found with the gas whole, which may lie at another site", "energy_eV": -1.35, "lengths_Å": {"O140–H141": 0.99, "O140–Zn138": 2.05, "H142–O119": 1.76}, "stiff_vibrations_per_cm": [1689, 3138, 3327, 3828], "bonded_neighbours_Å": {"O119": "In104 2.12, In110 2.19, In105 2.21", "Zn138": "O128 1.94, O130 1.98, O140 2.05, Cl139 2.19", "O140": "H141 0.99, H142 1.00, Zn138 2.05", "H141": "O140 0.99", "H142": "O140 1.00"}, "bader_charges_e": {"O119": -1.26, "Zn138": 1.29, "O140": -1.24, "H141": 0.63, "H142": 0.63, "sum over the atoms from the gas": 0.02}, "gap_eV": {"r²SCAN+rVV10": 1.79, "HSE06-D3(BJ)": 2.76}, "dipole_e_Å": -0.83}, {"state": "the path's start", "is": "a minimum", "energy_eV": -1.15, "lengths_Å": {"H141–Cl139": 3.21, "Zn138–O140": 2.07, "O140–H141": 0.96, "Zn138–Cl139": 2.21}}, {"state": "the path's end", "is": "no minimum, but the point to which the atoms were dragged", "energy_eV": 0.72, "lengths_Å": {"H141–Cl139": 1.34, "Zn138–O140": 1.82, "O140–H141": 1.65, "Zn138–Cl139": 4.25}}, {"state": "the surface after the step", "is": "a minimum", "lengths_Å": {"Zn138–O140": 1.79}, "stiff_vibrations_per_cm": [3826, 3851], "bonded_neighbours_Å": {"Zn138": "O140 1.79, O128 1.89, O130 1.97", "O140": "H142 0.96, Zn138 1.79"}, "bader_charges_e": {"Zn138": 1.25, "O140": -1.18}, "gap_eV": {"r²SCAN+rVV10": 1.72, "HSE06-D3(BJ)": 2.7}, "band_edges_from_the_vacuum_eV": {"r²SCAN+rVV10": {"highest_filled": -6.43, "lowest_empty": -4.71}, "HSE06-D3(BJ)": {"highest_filled": -7.13, "lowest_empty": -4.43}}, "dipole_e_Å": -0.69}, {"state": "the leaving gas", "is": "a molecule of HCl", "lengths_Å": {"H141–Cl139": 1.28}, "stiff_vibrations_per_cm": [2973], "bonded_neighbours_Å": {"Cl139": "H141 1.28", "H141": "Cl139 1.28"}, "bader_charges_e": {"Cl139": -0.29, "H141": 0.29}, "homo_lumo_gap_eV": {"r²SCAN+rVV10": 7.77, "HSE06-D3(BJ)": 8.29}}]}, "structures": {"about": "Positions in Å of the reacting groups and the atoms that hold them, with the vacuum along +z. The slab is periodic in its plane, so two bonded atoms may be printed a cell apart. The minima and saddles are r²SCAN+rVV10's.", "the path's start": "O128 5.60 11.34 15.12; O130 3.44 11.90 16.54; Zn138 5.26 11.31 17.00; Cl139 6.80 12.42 18.14; O140 5.73 9.32 17.32; H141 6.32 9.24 18.08; H142 6.20 8.85 16.54", "the surface after the step": "O128 5.55 11.37 15.31; O130 3.08 11.86 16.33; Zn138 4.80 11.22 17.04; O140 5.13 10.88 18.76; H142 5.96 10.42 18.90"}, "notes_on_the_results": {"doubts": ["Another proposed path, which might be lower, came to nothing in DFT. The path has a hump, beyond which no minimum was found."]}, "run_times": ["search for the lowest product with the learned potential PET-MAD and D3(BJ), 2 runs (141 to 142 atoms): 781 to 782 s each on 16 vCPUs (AMD EPYC).", "first guesses at the step's saddles with the learned potential PET-MAD and D3(BJ), 2 runs (141 to 142 atoms): 530 to 546 s each on 16 vCPUs (AMD EPYC).", "relaxations with a learned potential, and not DFT, 3 runs (139 to 142 atoms): 33 to 47 s each on one shared H100.", "checks of the proposed structures with the learned potential PET-MAD and D3(BJ), 3 runs (141 to 142 atoms): 34 to 46 s each on 8 vCPUs (Intel Xeon).", "r²SCAN+rVV10 relaxation in our DFT code, with the learned potential PET-MAD choosing the steps, 14 runs (138 to 142 atoms): 49 to 272 s each on 16 vCPUs (AMD EPYC, Intel Xeon).", "r²SCAN+rVV10 single point in our DFT code, with a search for lower electronic states, 16 runs (138 to 142 atoms): 71 to 425 s each on 16 vCPUs (AMD EPYC, AMD EPYC 9755, Intel Xeon).", "r²SCAN+rVV10 relaxation of a molecule in our DFT code, with the learned potential PET-MAD choosing the steps, 3 runs (2 to 3 atoms): 12 to 68 s each on 8 vCPUs (AMD EPYC, Intel Xeon).", "r²SCAN+rVV10 single point of a molecule in our DFT code, with a search for lower electronic states, 3 runs (2 to 3 atoms): 15 to 30 s each on 8 vCPUs (AMD EPYC, AMD EPYC 9755).", "search for the step's paths with the learned potential PET-MAD and D3(BJ) (142 atoms): 9,313 s on 16 vCPUs (AMD EPYC).", "searches for saddles and their ends with a learned potential, and not DFT, 2 runs (142 atoms): 42 to 408 s each on one shared H100.", "r²SCAN+rVV10 search for saddles and their ends in our DFT code, with the learned potential PET-MAD choosing the steps (142 atoms): 11,764 s on 16 vCPUs (Intel Xeon).", "rev-vdW-DF2 single point in our DFT code, with a search for lower electronic states, 2 runs (139 to 140 atoms): 107 to 114 s each on 16 vCPUs (AMD EPYC 9755, Intel Xeon).", "RPBE single point in our DFT code, with a search for lower electronic states, 2 runs (139 to 140 atoms): 90 to 267 s each on 16 vCPUs (Intel Xeon, Intel Xeon 6975P-C).", "HSE06-D3(BJ) single point in our DFT code, with a search for lower electronic states, 2 runs (139 to 140 atoms): 669 to 1,213 s each on 16 vCPUs (Intel Xeon).", "ωB97M-V single point in our DFT code, with a search for lower electronic states, 2 runs (139 to 140 atoms): 47 s each on one H100.", "rev-vdW-DF2 single point of a molecule in our DFT code, with a search for lower electronic states, 2 runs (2 to 3 atoms): 11 to 14 s each on 8 vCPUs (AMD EPYC, AMD EPYC 9755).", "RPBE single point of a molecule in our DFT code, with a search for lower electronic states, 2 runs (2 to 3 atoms): 6 s each on 8 vCPUs (AMD EPYC, AMD EPYC 9755).", "HSE06-D3(BJ) single point of a molecule in our DFT code, with a search for lower electronic states, 2 runs (2 to 3 atoms): 10 to 12 s each on 8 vCPUs (AMD EPYC, AMD EPYC 9755).", "ωB97M-V single point of a molecule in our DFT code, with a search for lower electronic states, 2 runs (2 to 3 atoms): 34 to 40 s each on 8 vCPUs (AMD EPYC, AMD EPYC 9755).", "rev-vdW-DF2 single points on 2 structures in our DFT code, with a search for lower electronic states (142 atoms): 251 s on 16 vCPUs (Intel Xeon).", "RPBE single points on 2 structures in our DFT code, with a search for lower electronic states (142 atoms): 91 s on 16 vCPUs (AMD EPYC).", "HSE06-D3(BJ) single points on 2 structures in our DFT code, with a search for lower electronic states (142 atoms): 1,587 s on 16 vCPUs (Intel Xeon).", "ωB97M-V single points on 2 structures in our DFT code, with a search for lower electronic states (142 atoms): 77 s on one H100.", "r²SCAN+rVV10 force constants by finite differences in our DFT code, 3 runs (139 to 142 atoms): 755 to 1,210 s each on 16 vCPUs (Intel Xeon, Intel Xeon 6975P-C).", "r²SCAN+rVV10 force constants by finite differences in our DFT code, 2 runs (2 to 3 atoms): 29 to 35 s each on 8 vCPUs (AMD EPYC, AMD EPYC 9755)."]}